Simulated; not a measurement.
{"formula": "ScZrZn6", "space_group": "P-6m2", "property": "optical response and colour of a metal", "method": {"name": "r²SCAN", "program": "dft", "known_error": "In our tests on 21 metals, its reflectance near 633 nm missed the measured one by 4 percentage points in the median, but by 19 to 28 in copper, TiN and AuAl₂, and in an earlier test by 38 in VN."}, "notes": ["The spectrum is that of independent particles, without local fields or spin–orbit coupling. The free electrons' damping isn't calculated, but taken as 0.1 eV. The transitions between bands are smeared by 0.1 eV, and their lifetimes, which would smooth peaks and dips, are left out.", "A reflectance is a flat surface's at normal incidence, and the colour is that of its mirror reflection in daylight. They and ε are means over polarisations. The film is free-standing and has that mean ε, and the sunlight is AM1.5G. The sphere is far smaller than the wavelength, and a value for a range is a mean over photon energy.", "The lowest plasmon is taken as the first energy at which ε₁ rises through zero with an ε₂ under 2, or under 5 if that zero is sharp. The strongest peak of energy loss can lie far higher. Over 8 eV ε₁ often grazes zero, so the plasmon can be many eV wide, and another zero could have counted. Its energy hasn't been tested against measurement."], "structure": {"cell": {"a": 5.841, "c": 4.34}, "sites": [["Sc", "1a", 0, 0, 0], ["Zr", "1d", "1/3", "2/3", 0.5], ["Zn", "3j", 0.51, 0.49, 0], ["Zn", "3k", 0.8253, 0.1747, 0.5]], "relaxed_in": "r²SCAN", "starting_structure": "a calculated one from the Alexandria database"}, "values": {"unscreened_plasma_energy_of_free_electrons_eV": 3.99, "least_unscreened_plasma_energy_over_polarisations_eV": 3.89, "polarisation_of_plasmon_and_onset": "none, as they are those of the mean ε", "lowest_plasmon_eV": 14.46, "interband_onset_eV": null, "reflectance_percent": {"450 nm": 50, "550 nm": 55, "633 nm": 54, "650 nm": 55}, "permittivity_at_633_nm": {"ε1": -2.6, "ε2": 16}, "interband_ε2": {"0.5 eV": 90, "0.75 eV": 62, "1 eV": 52, "1.25 eV": 28, "1.5 eV": 23, "2 eV": 16, "3 eV": 17, "5 eV": 12}, "plasmonic_quality_−ε1/ε2_at_633_nm": 0.16, "colour_CIELAB": {"L*": 78, "a*": 0, "b*": 4, "C*": 4}, "sunlight_absorbed_by_an_opaque_piece_percent": 39, "daylight_through_a_10_nm_film_percent": 30, "width_of_hyperbolic_range_eV": 0.0, "absorption_of_a_small_sphere_in_water_um2_per_um3": {"400 to 700 nm": 18, "700 to 1350 nm": 5.2}, "mean_interband_ε2_from_800_to_2500_nm": 50}, "ground_state": {"method": "r²SCAN", "program": "dft", "energy_above_hull_meV_per_atom": 15, "magnetic_order": "none"}, "notes_on_the_results": {"notes": ["The free electrons' plasma energy is 3.99 eV (3.9 across c and 4.2 along c). The mean ε₁ first rises through zero at 0.40 eV, but with an ε₂ of 85 that is too damped to count as a plasmon. The lowest zero that is sharp, or has little loss, is the plasmon at 14.46 eV.", "Up to 8 eV, the mean ε₂ of the transitions between bands has local peaks of 94 at 0.6 eV, 17 at 3.0 eV and 13 at 4.8 eV. It is already over 1 at 0.3 eV, the lowest energy that is looked at, so no onset is given. A clear window, in which it stays under 1 just above the plasmon, is looked for only where the plasmon lies under 5 eV.", "At 633 nm, by axis, ε is −5.0 + 17i across c and 2.3 + 14i along c. Depending on the polarisation, it reflects 57% across c and 46% along c, a contrast of 12 points by the unrounded values.", "Between 0.5 and 5 eV, a small sphere of it in water absorbs with its most prominent peak at 3.92 eV, where its cross-section for each volume is 40 μm² per μm³ and ε is 0.93 + 8.1i for the polarisation that absorbs most. The sphere's plasmon needs ε₁ near −3.5 and a small ε₂.", "From 1.70 eV to 2.99 eV, ε₁ is negative for one polarisation and positive for another, and that is the widest of several such stretches. But to count as hyperbolic it has to be larger in size than ε₂ in both, and no such range is 0.05 eV wide. Within that stretch it comes nearest at 2.30 eV, where ε is −6.7 + 12i across c and 6.6 + 12i along c."]}, "run_times": {"this_property": ["r²SCAN single point with independent-particle optics (8 atoms, 640 k-points, 99 bands, k·p interpolation between the k-points): 78 s on 4 vCPUs (AMD EPYC)."]}}